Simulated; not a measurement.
{"subject": "2H-MoTe₂ with S on 6.25% of the Te sites (1.6×10²¹ cm⁻³)", "series": ["Dopants on 6.25% of the Te sites of 2H-MoTe₂ (1.6×10²¹ cm⁻³)", "S on Te in 2H-MoTe₂"], "host": {"name": "2H-MoTe₂", "space_group": "P6_3/mmc", "conventional_vectors_ang": {"a": [3.542, 0.0, 0.0], "b": [-1.771, 3.068, 0.0], "c": [0.0, 0.0, 14.181]}, "about": "Its lattice was relaxed beforehand in our DFT code, with r²SCAN+rVV10. It's the bulk layered crystal, and not a monolayer. Where the cell has several layers, only one holds a dopant.", "conduction_edge_at": "0.58 of the way from Γ to K", "valence_edge_at": "Γ"}, "cell": {"about": "One neutral dopant in a periodic cell with the undoped lattice, so the dopants form an ordered array, all of them substitutional, with no pairs, clusters or compensating defects. It doesn't show whether so much can be dissolved, or how much of it would be active in a real sample. In particular, one neutral dopant can't form a negative DX centre by taking another's electron.", "formula": "Mo8Te15S", "nearest_dopants_apart_ang": 7.1, "vectors_ang": [[3.542, -6.135, 0.0], [-3.542, -6.135, 0.0], [0.0, 0.0, -14.181]]}, "structure": {"method": "r²SCAN+rVV10 in VASP 6.6.1 (our patched build), on a k-mesh of 4×4×4, shifted off Γ, with our own optimiser. PBEsol first relaxed 6 starts with no symmetry in a cell of 72 atoms: the dopant on its site, with its neighbours moved out or in, with a bond broken in either of two ways, and shaken. r²SCAN+rVV10 then relaxed the lowest few there, each with the symmetry that it nearly had, and the best once more with no symmetry and a bond stretched. The lowest, and up to three others that might be lower at this concentration, were then relaxed in this cell. A form with less symmetry is taken only if it's lower by about 0.03 eV. In r²SCAN+rVV10, a dopant whose valence differs from the replaced atom's began with a moment, and unless one is given lost it, or was lower without it. A hybrid's own relaxation, which wasn't run, might trap a carrier that this leaves free.", "site": "Te site, beside 3 Mo", "point_group": "3m", "keeps_the_site's_symmetry": true, "dopant's_move_ang": 0.34, "bonds_ang": ["Mo 2.431", "Mo 2.431", "Mo 2.431"], "the_replaced_atom's_bonds_ang": ["Mo 2.722", "Mo 2.722", "Mo 2.722"], "atoms_near_the_dopant_ang": ["S 0.000 0.000 0.000", "Mo 0.000 1.971 1.423", "Mo -1.707 -0.985 1.423", "Mo 1.707 -0.985 1.423", "Te 0.000 0.000 3.312"]}, "lattice_strain": {"method": "r²SCAN+rVV10 in VASP 6.6.1 (our patched build): the doped cell's stress, less the undoped cell's and corrected for the plane waves' cutoff and the forces left on its atoms, over the host's stiffness. This is the strain that would free the cell, to first order, averaged over the dopant's orientations. It includes the free carriers' own effect. The bands below are at the undoped lattice, and the gap's further change is the undoped host's under this strain, in r²SCAN+rVV10.", "known_error": "Against measured lattices, for 17 dopants in Si, Ge, diamond, GaAs, GaSb and two oxides, the median error in the strain over the dopants' density was 0.25 Å³, or 9%, with every sign right, which passed our check. In those oxides, Nb's in SrTiO₃ was 1% too large, and Sn's in In₂O₃ 37% too small. It has no layered host.", "mean_linear_strain_percent": -0.524, "by_axis_percent": {"across c": -0.746, "along c": -0.08}, "linear_strain_over_the_dopants'_density_ang3": -3.23, "gap's_further_change_eV": 0.015}, "bands": {"method": "Each method is a self-consistent run in VASP 6.6.1 (our patched build) on the structure above, with a Gaussian smearing of 0.08 eV and no spin–orbit coupling. Our own script unfolds its orbitals by projecting them on the host's Bloch states. A doped cell's band edge is where most of the weight of the host's edge state has gone, so the dopant's own states may lie in the gap beyond it. Where the dopant splits degenerate states, an edge or valley is the mean of those that fold onto one k-point of the cell. Changes are from the same cell with no dopant, and an edge's own shift is against the mean potential at the cores of the host's atoms beyond the dopant's neighbours. A share on an atom is that of the weight within all the atoms' spheres. Carriers count as free where over half of their orbital (or 35%, if that gives a whole number of them) lies on the host's few states nearest the edge, or nearly all on its nearest dozen, and the edge itself holds some. Two filled orbitals that share one such state evenly count as one. The plane waves reach 330 eV, with the PAW files Mo_sv, S_GW and Te_GW.", "known_error": "For 11 isovalent dopants in tetrahedral hosts and In₂O₃, HSE06's change of gap, with the lattice free, always had the measured sign, and a median error of 0.02 eV, or 18% (15 to 34% in the meta-GGAs). It missed our check on the differences between one host's dopants. In our tests on F in ZnO and Al in Si, a cutoff of 620 eV with finer grids moved the meta-GGAs' change of gap, Fermi level and mass by at most 1%. For Al in 54 atoms of Si, a finer k-mesh moved HSE06's by 3%, 1% and under 1%. The array's shape matters. For 147 dopants in two shapes of cell, scaled to one concentration, r²SCAN's change of gap differed by a median of 0.012 eV (28% of it), and for one in ten by over 0.04 eV, or more than its own size.", "HSE06, a screened hybrid": {"k_mesh": "3×3×3, through Γ", "spin": "It was run without spin.", "outcome": "It gives no free carriers.", "undoped_gap_eV": 1.181, "conduction_edge": {"note": "It isn't well defined, since the dopant spreads its weight over levels that lie well apart.", "split_between": [{"shift_eV": -0.043, "weight_percent": 40}, {"shift_eV": 0.109, "weight_percent": 55}]}, "valence_edge": {"shift_eV": 0.064, "weight_kept_percent": 93, "on_the_dopant_percent": 3.8}, "gap_between_the_cell's_filled_and_empty_bands_at_the_k_points_run_eV": 1.02, "next_valleys": [{"band": "conduction", "at": "K", "from_the_edge_when_undoped_eV": 0.175, "change_eV": null}, {"band": "valence", "at": "K", "from_the_edge_when_undoped_eV": 0.054, "change_eV": 0.091}]}, "r²SCAN, a meta-GGA": {"k_mesh": "6×6×6, shifted off Γ", "spin": "It was run without spin.", "outcome": "It gives no free carriers.", "undoped_gap_eV": 0.878, "conduction_edge": {"note": "It isn't well defined, since the dopant spreads its weight over levels that lie well apart.", "split_between": [{"shift_eV": -0.051, "weight_percent": 36}, {"shift_eV": 0.094, "weight_percent": 58}]}, "valence_edge": {"shift_eV": 0.07, "weight_kept_percent": 93, "on_the_dopant_percent": 4.0}, "gap_between_the_cell's_filled_and_empty_bands_at_the_k_points_run_eV": 0.705, "next_valleys": [{"band": "conduction", "at": "K", "from_the_edge_when_undoped_eV": 0.139, "change_eV": null}, {"band": "valence", "at": "K", "from_the_edge_when_undoped_eV": 0.071, "change_eV": 0.099}]}, "TASK, a meta-GGA made for band gaps": {"k_mesh": "6×6×6, shifted off Γ", "spin": "It was run without spin.", "outcome": "It gives no free carriers.", "undoped_gap_eV": 1.085, "gap_change_eV": 0.003, "conduction_edge": {"shift_eV": 0.074, "weight_kept_percent": 79, "on_the_dopant_percent": 0.9, "split_between": [{"shift_eV": -0.143, "weight_percent": 15}, {"shift_eV": 0.074, "weight_percent": 79}]}, "valence_edge": {"shift_eV": 0.071, "weight_kept_percent": 93, "on_the_dopant_percent": 4.1}, "gap_between_the_cell's_filled_and_empty_bands_at_the_k_points_run_eV": 0.801, "next_valleys": [{"band": "conduction", "at": "K", "from_the_edge_when_undoped_eV": 0.027, "change_eV": -0.144}, {"band": "valence", "at": "K", "from_the_edge_when_undoped_eV": 0.038, "change_eV": 0.104}], "conduction_band_at_the_level_that_one_electron_for_each_dopant_would_reach": {"slope_over_the_undoped_band's": 0.93, "at_each_pair_of_k_points": [1.15, 0.86, 0.9, 0.9], "with_only_the_seven_nearest_put_down_to_the_array": 0.89, "with_the_array's_own_slowing": 0.83, "weight_kept_percent": 76, "on_the_dopant_percent": 0.7, "mostly_in_its_shell": "p", "on_the_replaced_atom_when_undoped_percent": 1.0}, "notes": ["The cell's own gap is narrower than that between these edges, since other states lie between them."]}, "LAK, a meta-GGA made for gaps and bonding": {"k_mesh": "6×6×6, shifted off Γ", "spin": "It was run without spin.", "outcome": "It gives no free carriers.", "undoped_gap_eV": 0.942, "conduction_edge": {"note": "It isn't well defined, since the dopant spreads its weight over levels that lie well apart.", "split_between": [{"shift_eV": -0.041, "weight_percent": 44}, {"shift_eV": 0.099, "weight_percent": 51}]}, "valence_edge": {"shift_eV": 0.07, "weight_kept_percent": 93, "on_the_dopant_percent": 3.8}, "gap_between_the_cell's_filled_and_empty_bands_at_the_k_points_run_eV": 0.787, "next_valleys": [{"band": "conduction", "at": "K", "from_the_edge_when_undoped_eV": 0.171, "change_eV": null}, {"band": "valence", "at": "K", "from_the_edge_when_undoped_eV": 0.025, "change_eV": 0.103}], "conduction_band_at_the_level_that_one_electron_for_each_dopant_would_reach": {"slope_over_the_undoped_band's": 0.96, "at_each_pair_of_k_points": [1.05, 1.01, 0.89], "with_only_the_seven_nearest_put_down_to_the_array": 0.96, "with_the_array's_own_slowing": 1.0, "weight_kept_percent": 71, "on_the_dopant_percent": 0.8, "mostly_in_its_shell": "p", "on_the_replaced_atom_when_undoped_percent": 1.0}}, "agreement": "The methods agree on the number of free carriers."}, "run_times": ["PBEsol relaxation of a doped cell in VASP, 6 runs (72 atoms): 1,186 to 2,375 s each on 8 vCPUs (AMD EPYC, Intel Xeon).", "r²SCAN+rVV10 relaxation of a doped cell in VASP, 2 runs (72 atoms): 1,560 to 3,122 s each on 32 vCPUs (AMD EPYC).", "r²SCAN+rVV10 relaxation of a doped cell in VASP (24 atoms): 740 s on 8 vCPUs (AMD EPYC).", "r²SCAN+rVV10 stress of the doped cell in VASP (24 atoms): 961 s on 16 vCPUs (Intel Xeon).", "r²SCAN+rVV10 stress of the undoped cell in VASP (24 atoms): 532 s on 16 vCPUs (AMD EPYC).", "r²SCAN bands of the doped cell in VASP (24 atoms): 522 s on 16 vCPUs (Intel Xeon).", "r²SCAN bands of the undoped cell in VASP (24 atoms): 203 s on 32 vCPUs (AMD EPYC).", "TASK bands of the doped cell in VASP (24 atoms): 334 s on 16 vCPUs (AMD EPYC).", "TASK bands of the undoped cell in VASP (24 atoms): 233 s on 32 vCPUs (AMD EPYC).", "LAK bands of the doped cell in VASP (24 atoms): 689 s on 16 vCPUs (AMD EPYC).", "LAK bands of the undoped cell in VASP (24 atoms): 222 s on 32 vCPUs (AMD EPYC).", "HSE06 bands of the doped cell in VASP (24 atoms): 2,024 s on 32 vCPUs (AMD EPYC).", "HSE06 bands of the undoped cell in VASP (24 atoms): 2,640 s on 32 vCPUs (AMD EPYC)."]}